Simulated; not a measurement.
{"formula": "CaV2O4", "space_group": "P2_1/m", "property": "Bader charges", "method": {"name": "r²SCAN+U (U = 1 eV on V), with Bader's analysis of the density", "program": "our DFT code", "known_error": "In our tests on over 100 crystals, our DFT code's and VASP's mean charges of an element differed by 0.01 e in the median, and by about 0.3 e at most, in perchlorates, where our DFT code's match a calculation with all the electrons."}, "notes": ["A Bader charge is not an oxidation state: in a salt it's usually smaller, and in an alloy it also counts how the atoms share the space.", "Our own script averages the atoms' charges, and gives any maximum of the density on a bond between two like atoms of a non-metal or metalloid to those atoms.", "The remaining notes are on the crystal's structure and ground state.", "In our tests on oxides, the gap in r²SCAN with a U missed measured ones by 0.5 eV on average, and was about as often too wide as too narrow.", "r²SCAN+U can choose the wrong magnetic order, or give one to a crystal that really has none."], "caution": "The crystal's structure or ground state is in some doubt; see the notes after the results.", "values": {"mean_charges_e": {"Ca": 1.6, "V": 1.9, "O": -1.35}, "mean_basin_volumes_Å3": {"Ca": 12.6, "V": 7.8, "O": 13.9}}, "structure": {"cell": {"a": 5.117, "b": 11.111, "c": 5.898, "beta": 90.62}, "sites": [["Ca", "2e", 0.1586, 0.25, 0.2589], ["Ca", "2e", 0.5309, 0.25, 0.762], ["V", "2a", 0, 0, 0], ["V", "2c", 0, 0, 0.5], ["V", "4f", 0.4886, 0.5103, 0.7502], ["O", "4f", 0.1557, 0.5995, 0.749], ["O", "4f", 0.18, 0.588, 0.2505], ["O", "4f", 0.3372, 0.104, 0.5133], ["O", "4f", 0.3372, 0.1048, 0.0053]], "relaxed_in": "r²SCAN+U (U = 1 eV on V)", "starting_structure": "a calculated one from the Materials Project"}, "ground_state": {"method": "r²SCAN+U", "program": "our DFT code", "energy_above_hull_meV_per_atom": 23, "magnetic_order": "antiferromagnetic"}, "notes_on_the_results": {"notes": ["The remaining notes are on the crystal's structure and ground state.", "The crystal's relaxation began in space group P2_1 with 28 atoms in the primitive cell, and ended within 0.03 Å of the higher symmetry of space group P2_1/m.", "The crystal lies 23 meV per atom above another structure of this formula, one from the Materials Project in space group P2_1/c."]}, "run_times": {"this_property": ["Our DFT code, r²SCAN+U single point with Bader charges (56 atoms, 60 k-points, spin-polarised): 3.0 min on 16 vCPUs (AMD EPYC)."]}}